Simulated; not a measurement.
{"formula": "KPO3", "space_group": "P2_1/c", "property": "point defect", "of": {"defect": "interstitial Li"}, "method": {"name": "HSE06 supercell at one k-point, with the atoms held where r²SCAN left them after a search in PBEsol, and corrected for its size", "program": "VASP 6.6.1, with our DFT code for the band gap and the permittivities, and pydefect 0.10.1 for the correction"}, "notes": ["Charges from +1 to −1 were calculated, in a supercell of 120 atoms whose images lie 11.9 Å apart. There, at one mean-value k-point, away from Γ, VASP relaxed seven defect structures with PBEsol, and then, with r²SCAN, the best at each charge that the defect held. A relaxation stops, often at its first step in the second functional, once it is predicted to gain under 4 meV more in the first or 8 meV in the second, and that gain is counted. One that runs out of steps may have up to 50 meV left. The size correction (after Kumagai and Oba) uses a static permittivity of 4.8 to 5.5 by axis.", "Only its likeliest places were calculated, so a lower one may have been missed. Only the nearest neighbours are listed, so longer bonds may be left out.", "The remaining notes are on the crystal's structure and ground state.", "The gap in r²SCAN is typically 20 to 30% too narrow, by our tests."], "caution": "Some of these results are doubtful; see the notes after them.", "values": {"host_band_gap_eV": 7.04, "stable_charges": [1, 0], "further_charges_may_be_stable": true, "transition_levels": [{"charges": "+1/0", "above_valence_band_eV": 6.06, "below_conduction_band_eV": 0.98}]}, "structure": {"cell": {"a": 7.371, "b": 11.976, "c": 11.913, "beta": 114.96}, "sites": [["K", "4e", 0.0746, 0.1425, 0.4198], ["K", "4e", 0.2282, 0.082, 0.8784], ["K", "4e", 0.3056, 0.744, 0.9002], ["P", "4e", 0.2495, 0.171, 0.1769], ["P", "4e", 0.2825, 0.5715, 0.6541], ["P", "4e", 0.3914, 0.5549, 0.1638], ["O", "4e", 0.1037, 0.2379, 0.2045], ["O", "4e", 0.1526, 0.6617, 0.6644], ["O", "4e", 0.1614, 0.045, 0.1437], ["O", "4e", 0.2727, 0.5484, 0.0278], ["O", "4e", 0.2846, 0.5737, 0.2439], ["O", "4e", 0.3175, 0.2096, 0.0824], ["O", "4e", 0.36, 0.5768, 0.5576], ["O", "4e", 0.439, 0.1505, 0.3094], ["O", "4e", 0.4678, 0.5553, 0.79]], "relaxed_in": "r²SCAN", "starting_structure": "a measured one from the Crystallography Open Database"}, "ground_state": {"method": "r²SCAN", "program": "our DFT code", "energy_above_hull_meV_per_atom": 0, "magnetic_order": "none"}, "notes_on_the_results": {"notes": ["VASP then ran HSE06 on two of the defect's structures and on the perfect cell, with the atoms held. Those are the states that were stable in r²SCAN or might become so, and the hybrid hasn't tested any other charge. The valence-band top is the perfect cell's highest level, moved by r²SCAN's step from its k-point to the true top, and the gap of 7.0 eV is HSE06's by our DFT code.", "As the Fermi level rises through the gap, the defect's charge goes from +1 to 0. (+1/0) lies 6.06 eV above the valence-band top and 0.98 eV below the conduction-band bottom. No negative state was found to be stable in the gap (but no starting structure put a second electron into the first one's distortion).", "Counting from the valence-band top, the study from r²SCAN's energies, in the same gap, has (+1/0) at 4.59 eV. That study's energy at a charge of 0 isn't plain r²SCAN's, whose self-interaction tends to spread a carrier. The trapped electron's energy is taken from its orbital, as calculated in the same structure without that carrier. Not all of that study's levels are settled.", "At a charge of +1, it has 4 O at 1.86 to 1.96 Å. At a charge of 0, with one unpaired electron and 75% of the atoms' spin on one P and two O, it has 4 O at 1.90 to 1.93 Å.", "With self-interaction taken out, the study in r²SCAN traps an electron 2.45 eV from the conduction-band bottom, at a charge of 0. Methods can differ by half an eV or more on such a carrier, even on one structure.", "HSE06 often makes so wide a gap too narrow, by a few tenths of an eV or, in the widest, by over 2 eV, so levels may lie further from one edge or both than is given, and one just inside the true gap may be missed.", "Another form of this crystal is 5 meV per atom lower, so this one may be unstable to a distortion that this supercell can't hold."], "on_the_method": {"known_error": "This sort of defect wasn't checked systematically, but donors' levels deeper than 0.1 eV were 0.3 eV from measured ones on average, and anion vacancies' 0.5 eV."}}, "run_times": {"this_property": ["Our DFT code, r²SCAN single point (60 atoms, 12 k-points): 10 s on 16 vCPUs (Intel Xeon).", "Our DFT code, HSE06 single point with band energies (60 atoms, 6 k-points, bands at 1 k-point): 5.4 min on 32 vCPUs (AMD EPYC).", "Our DFT code, r²SCAN single point with band energies (60 atoms, 24 k-points, bands at 4 k-points): 31 s on 16 vCPUs (Intel Xeon).", "Our DFT code, r²SCAN DFPT Γ-point phonons, permittivity and Born charges with their ground state (60 atoms, 12 k-points, further k-points of its own for the field's response): 4.8 min on 16 vCPUs (Intel Xeon).", "pydefect, finite-size charge corrections, 14 runs: 2 to 4 s each on 4 vCPUs, summing to 39 s.", "Its runs, timed or not, include those on the perfect crystal, and the semilocal search for the defect's structures."]}}